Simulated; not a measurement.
{"formula": "Ba2Sr2Sb3", "space_group": "C2/m", "property": "band gap", "method": {"name": "HSE06, without phonons or spin–orbit coupling, but for the values that name the coupling", "program": "dft", "known_error": "In our tests on 150 semiconductors to which it gave 1 to 4 eV, HSE06 missed the measured gap by 0.3 eV on average, and was up to about 1 eV too narrow in ionic ones."}, "notes": ["HSE06's band edges were sought on its k-mesh, at points where the ground state's bands lie at or near their edges, and where its own levels pointed to a narrower gap. So a place that symmetry doesn't fix is usually taken from those bands, and is only rough.", "The change that spin–orbit coupling makes to the gap is from HSE06 made self-consistent with it.", "In our tests on 16 gaps under 4 eV, HSE06 with the coupling was 0.2 eV narrower than measured on average, and it can be 1 eV narrower in an ionic crystal.", "Coordinates of k are in the reciprocal axes of the conventional cell."], "structure": {"cell": {"a": 18.053, "b": 5.35, "c": 14.341, "beta": 124.97}, "sites": [["Ba", "4i", 0.062, 0, 0.2962], ["Ba", "4i", 0.15, 0, 0.0379], ["Sr", "4i", 0.2472, 0, 0.647], ["Sr", "4i", 0.4172, 0, 0.3307], ["Sb", "4i", 0.1779, 0, 0.8166], ["Sb", "4i", 0.3564, 0, 0.5095], ["Sb", "4i", 0.4693, 0, 0.8831]], "relaxed_in": "r²SCAN+rVV10", "starting_structure": "a calculated one from the Open Quantum Materials Database"}, "values": {"band_gap_eV": 1.17, "gap_type": "indirect", "valence_top_at": "near k = (0, 0.2, 0)", "conduction_bottom_at": "zone-boundary point k = (0, 0, 0.5)", "least_direct_gap_eV": 1.25, "least_direct_gap_at": "zone-boundary point k = (0, 0, 0.5)", "band_gap_with_spin_orbit_eV": 1.11, "least_direct_gap_with_spin_orbit_eV": 1.16}, "ground_state": {"method": "r²SCAN+rVV10", "program": "dft", "energy_above_hull_meV_per_atom": 66, "band_gap_eV": 0.9, "band_gap_with_spin_orbit_eV": 0.84, "magnetic_order": "none"}, "run_times": {"this_property": ["HSE06 single point with band energies (14 atoms, 30 k-points, bands at 6 k-points): 42 s on 32 vCPUs (AMD EPYC).", "HSE06 single point with band energies (14 atoms, 12 k-points, bands at 2 k-points): 32 s on 16 vCPUs (AMD EPYC).", "HSE06+SOC single point with band energies (14 atoms, 12 k-points, bands at 2 k-points): 2.2 min on 32 vCPUs (AMD EPYC).", "Together these used 1.7 vCPU-hours."]}}